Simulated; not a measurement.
{"formula": "CsZn2In2F7", "space_group": "R32", "property": "Bader charges", "method": {"name": "r²SCAN, with Bader's analysis of the density", "program": "our DFT code", "known_error": "In our tests on over 100 crystals, our DFT code's and VASP's mean charges of an element differed by 0.01 e in the median, and by about 0.3 e at most, in perchlorates, where our DFT code's match a calculation with all the electrons."}, "notes": ["A Bader charge is not an oxidation state: in a salt it's usually smaller, and in an alloy it also counts how the atoms share the space.", "Our own script averages the atoms' charges, and gives any maximum of the density on a bond between two like atoms of a non-metal or metalloid to those atoms.", "The remaining notes are on the crystal's structure and ground state.", "The gap of a halide in r²SCAN is typically 25 to 35% too narrow, by our tests."], "structure": {"cell": {"a": 5.997, "c": 23.556}, "sites": [["Cs", "3a", 0, 0, 0], ["Zn", "6c", 0, 0, 0.4183], ["In", "6c", 0, 0, 0.2023], ["F", "3b", 0, 0, 0.5], ["F", "18f", 0.0163, 0.4698, 0.9344]], "relaxed_in": "r²SCAN", "starting_structure": "a calculated one from the Alexandria database"}, "values": {"mean_charges_e": {"Cs": 0.93, "Zn": 1.46, "In": 0.84, "F": -0.79}, "mean_basin_volumes_Å3": {"Cs": 38.2, "Zn": 11.8, "In": 32.6, "F": 16.8}}, "ground_state": {"method": "r²SCAN", "program": "our DFT code", "energy_above_hull_meV_per_atom": 94, "magnetic_order": "none"}, "run_times": {"this_property": ["Our DFT code, r²SCAN single point with Bader charges (12 atoms, 196 k-points): 38 s on 4 vCPUs (Intel Xeon)."]}}